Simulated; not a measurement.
{"material": "amorphous Er₂Si₂O₇ on GaN", "family": "amorphous insulators on GaN and silicon carbide", "design": {"channel": "GaN", "host": "Er", "guest": "Si", "share": 0.5, "nitrogen": 0}, "what": "one periodic stack of amorphous Er₂Si₂O₇ and GaN(0001), with two interfaces", "formula": "Er20Ga120H18N120O79Si20", "method": "Quenched from the melt with the learned potential PET-MAD, and partly relaxed in r²SCAN (our DFT code) with the channel's inner planes held. The barriers use this stack's line-up, HSE06 edges for the channel, and dielectric-dependent PBE0 edges for the vibrating glass. The channel is two mirrored halves, whose backs are capped with hydrogen and face each other across a gap.", "check_against_measurements": {"summary": "Barriers for holes were compared with 18 photoemission values from three groups, mostly of simple oxides on GaN. A change of insulator within one group's values was 0.63 eV off, against 1.03 eV for predicting no change, but among the metal oxides alone it was hardly better than predicting no change. Barriers for electrons failed the same check (1.6 eV off, no better than no change), and oxynitrides, the interface's own dipole and the other properties are unchecked.", "properties": {"barrier for holes": {"bar": "missed, with an error in a change of 0.63 eV, where 0.5 was allowed and predicting no change gives 1.03", "least_change_taken_as_resolved": "0.65 eV"}}, "failed": {"barrier for electrons": "an error in a change of 1.63 eV, against a bar of 0.50 and 1.60 for predicting no change"}}, "known_limit": "Against 12 measured cases on GaN and SiC, ten of this method's conduction edges were within about 0.8 eV, as often high as low. MgO's was about 3 eV too low, and that of an oxide of Al and Ti 1.5 eV too high. So a change in the barrier for electrons between insulators was no better than predicting none. Where our DFT code holds a lanthanide's 4f shell in the core, it uses pslibrary's PAW files with an added f projector. That projector was set by agreement with VASP, so a repeat in VASP isn't wholly independent.", "caveats": ["The learned potential treated Er as Y. DFT has Er with its 4f shell in the core, so the edges leave out any 4f levels.", "By our own rule, a cell is partly crystallised if its cations' strongest Bragg peak is over half a perfect crystal's. Glassy ones have 0.15 to 0.4 of it, and some lie between.", "The hybrid's gaps of these glasses can miss those of real films by about 2 eV either way. Silica's is 9.9 eV against a measured 8.9 (Afanas'ev and Stesmans, 2000), and MgO's barriers on GaN are 2.3 eV for holes and 0.1 for electrons, against a measured 1.2 and 2.8 (Supardan and colleagues, 2019)."], "against_photoemission": "This very pair wasn't compared. In the check's SiO₂ on GaN, the barrier for holes is within 0.1 eV of the median of 2 series of measurements (whose values span 1.2 eV). This design may miss by another amount.", "quench_ps": 13.8, "partly_crystallised": false, "strongest_bragg_peak_of_the_cations": 0.225, "barriers_ev": {"electrons": 2.772, "holes": 1.374}, "r2scan_gap_at_one_k_point_ev": 1.72, "largest_force_left_ev_angstrom": 0.233, "structure_from_learned_potential": {"lattice_angstrom": [[9.567, 5.524, 0.0], [-9.567, 5.524, 0.0], [0.0, 0.0, 45.813]], "sites_fractional": [["Ga", 0.0021, 0.5015, 0.6103], ["Ga", 0.1634, 0.835, 0.6169], ["Ga", 0.9978, 0.0042, 0.6131], ["Ga", 0.1742, 0.3389, 0.6125], ["Ga", 0.3413, 0.6695, 0.6117], ["Ga", 0.3336, 0.1668, 0.6058], ["Ga", 0.5063, 0.5069, 0.6139], ["Ga", 0.672, 0.8403, 0.6088], ["Ga", 0.5038, 0.0016, 0.6149], ["Ga", 0.6725, 0.34, 0.6134], ["Ga", 0.8395, 0.6732, 0.6102], ["Ga", 0.8306, 0.1688, 0.6126], ["N", 0.1717, 0.6715, 0.6002], ["N", 0.334, 0.9991, 0.6], ["N", 0.1677, 0.1681, 0.5983], ["N", 0.341, 0.5043, 0.598], ["N", 0.5016, 0.8383, 0.5973], ["N", 0.502, 0.3373, 0.6003], ["N", 0.6709, 0.669, 0.5975], ["N", 0.8365, 0.0076, 0.5972], ["N", 0.6637, 0.1705, 0.599], ["N", 0.8358, 0.5024, 0.5968], ["N", 0.0064, 0.8427, 0.5987], ["N", 0.0026, 0.3342, 0.5984], ["Ga", 0.1677, 0.6679, 0.5565], ["Ga", 0.3333, 0.9973, 0.5562], ["Ga", 0.1649, 0.1665, 0.5552], ["Ga", 0.3345, 0.5007, 0.5557], ["Ga", 0.4998, 0.8342, 0.5554], ["Ga", 0.5022, 0.3358, 0.5556], ["Ga", 0.6671, 0.6666, 0.5553], ["Ga", 0.8341, 0.0015, 0.5552], ["Ga", 0.666, 0.1668, 0.5563], ["Ga", 0.8335, 0.5, 0.5551], ["Ga", 0.0018, 0.8352, 0.5562], ["Ga", 0.9999, 0.3329, 0.5559], ["N", 0.0, 0.5, 0.5418], ["N", 0.1667, 0.8333, 0.5418], ["N", 0.0, 0.0, 0.5418], ["N", 0.1667, 0.3333, 0.5418], ["N", 0.3333, 0.6667, 0.5418], ["N", 0.3333, 0.1667, 0.5418], ["N", 0.5, 0.5, 0.5418], ["N", 0.6667, 0.8333, 0.5418], ["N", 0.5, 0.0, 0.5418], ["N", 0.6667, 0.3333, 0.5418], ["N", 0.8333, 0.6667, 0.5418], ["N", 0.8333, 0.1667, 0.5418], ["Ga", 0.0, 0.5, 0.4991], ["Ga", 0.1667, 0.8333, 0.4991], ["Ga", 0.0, 0.0, 0.4991], ["Ga", 0.1667, 0.3333, 0.4991], ["Ga", 0.3333, 0.6667, 0.4991], ["Ga", 0.3333, 0.1667, 0.4991], ["Ga", 0.5, 0.5, 0.4991], ["Ga", 0.6667, 0.8333, 0.4991], ["Ga", 0.5, 0.0, 0.4991], ["Ga", 0.6667, 0.3333, 0.4991], ["Ga", 0.8333, 0.6667, 0.4991], ["Ga", 0.8333, 0.1667, 0.4991], ["N", 0.1667, 0.6667, 0.4851], ["N", 0.3333, 1.0, 0.4851], ["N", 0.1667, 0.1667, 0.4851], ["N", 0.3333, 0.5, 0.4851], ["N", 0.5, 0.8333, 0.4851], ["N", 0.5, 0.3333, 0.4851], ["N", 0.6667, 0.6667, 0.4851], ["N", 0.8333, 1.0, 0.4851], ["N", 0.6667, 0.1667, 0.4851], ["N", 0.8333, 0.5, 0.4851], ["N", 0.0, 0.8333, 0.4851], ["N", 1.0, 0.3333, 0.4851], ["Ga", 0.1667, 0.6667, 0.4424], ["Ga", 0.3333, 1.0, 0.4424], ["Ga", 0.1667, 0.1667, 0.4424], ["Ga", 0.3333, 0.5, 0.4424], ["Ga", 0.5, 0.8333, 0.4424], ["Ga", 0.5, 0.3333, 0.4424], ["Ga", 0.6667, 0.6667, 0.4424], ["Ga", 0.8333, 1.0, 0.4424], ["Ga", 0.6667, 0.1667, 0.4424], ["Ga", 0.8333, 0.5, 0.4424], ["Ga", 0.0, 0.8333, 0.4424], ["Ga", 1.0, 0.3333, 0.4424], ["N", 0.0, 0.5, 0.4284], ["N", 0.1667, 0.8333, 0.4284], ["N", 0.0, 0.0, 0.4284], ["N", 0.1667, 0.3333, 0.4284], ["N", 0.3333, 0.6667, 0.4284], ["N", 0.3333, 0.1667, 0.4284], ["N", 0.5, 0.5, 0.4284], ["N", 0.6667, 0.8333, 0.4284], ["N", 0.5, 0.0, 0.4284], ["N", 0.6667, 0.3333, 0.4284], ["N", 0.8333, 0.6667, 0.4284], ["N", 0.8333, 0.1667, 0.4284], ["Ga", 0.0, 0.5, 0.3857], ["Ga", 0.1667, 0.8333, 0.3857], ["Ga", 0.0, 0.0, 0.3857], ["Ga", 0.1667, 0.3333, 0.3857], ["Ga", 0.3333, 0.6667, 0.3857], ["Ga", 0.3333, 0.1667, 0.3857], ["Ga", 0.5, 0.5, 0.3857], ["Ga", 0.6667, 0.8333, 0.3857], ["Ga", 0.5, 0.0, 0.3857], ["Ga", 0.6667, 0.3333, 0.3857], ["Ga", 0.8333, 0.6667, 0.3857], ["Ga", 0.8333, 0.1667, 0.3857], ["N", 0.1667, 0.6667, 0.3717], ["N", 0.3333, 1.0, 0.3717], ["N", 0.1667, 0.1667, 0.3717], ["N", 0.3333, 0.5, 0.3717], ["N", 0.5, 0.8333, 0.3717], ["N", 0.5, 0.3333, 0.3717], ["N", 0.6667, 0.6667, 0.3717], ["N", 0.8333, 1.0, 0.3717], ["N", 0.6667, 0.1667, 0.3717], ["N", 0.8333, 0.5, 0.3717], ["N", 0.0, 0.8333, 0.3717], ["N", 1.0, 0.3333, 0.3717], ["H", 0.3333, 1.0, 0.3494], ["H", 0.1667, 0.1667, 0.3494], ["H", 0.3333, 0.5, 0.3494], ["H", 0.5, 0.8333, 0.3494], ["H", 0.6667, 0.6667, 0.3494], ["H", 0.6667, 0.1667, 0.3494], ["H", 0.8333, 0.5, 0.3494], ["H", 0.0, 0.8333, 0.3494], ["H", 1.0, 0.3333, 0.3494], ["Ga", 0.9978, 0.5003, 0.0002], ["Ga", 0.1585, 0.826, 0.9961], ["Ga", 0.0007, 0.9986, 0.9979], ["Ga", 0.1635, 0.3336, 0.0012], ["Ga", 0.333, 0.6682, 0.9971], ["Ga", 0.3332, 0.1655, 0.0064], ["Ga", 0.4959, 0.5017, 0.0021], ["Ga", 0.6671, 0.8367, 0.9989], ["Ga", 0.4971, 0.9987, 0.9985], ["Ga", 0.6675, 0.3344, 0.0004], ["Ga", 0.8302, 0.6667, 0.9996], ["Ga", 0.8299, 0.1633, 0.0024], ["N", 0.1656, 0.6657, 0.0131], ["N", 0.3276, 0.9946, 0.0128], ["N", 0.1659, 0.1666, 0.0136], ["N", 0.3286, 0.4996, 0.014], ["N", 0.5005, 0.8357, 0.0132], ["N", 0.4987, 0.3325, 0.0151], ["N", 0.6656, 0.6706, 0.0141], ["N", 0.8363, 0.0009, 0.0139], ["N", 0.6644, 0.1663, 0.0136], ["N", 0.8331, 0.5024, 0.0143], ["N", 0.9965, 0.8323, 0.0133], ["N", 0.9956, 0.3313, 0.015], ["Ga", 0.167, 0.6668, 0.0556], ["Ga", 0.3322, 0.9968, 0.0565], ["Ga", 0.1649, 0.1662, 0.0571], ["Ga", 0.3327, 0.5009, 0.0566], ["Ga", 0.5001, 0.8332, 0.0558], ["Ga", 0.5011, 0.3343, 0.0577], ["Ga", 0.6678, 0.6684, 0.0566], ["Ga", 0.8338, 0.9994, 0.0565], ["Ga", 0.6661, 0.1665, 0.0566], ["Ga", 0.8341, 0.5012, 0.0567], ["Ga", 0.9999, 0.833, 0.0558], ["Ga", 0.9993, 0.3335, 0.0572], ["N", 0.0, 0.5, 0.0707], ["N", 0.1667, 0.8333, 0.0707], ["N", 0.0, 0.0, 0.0707], ["N", 0.1667, 0.3333, 0.0707], ["N", 0.3333, 0.6667, 0.0707], ["N", 0.3333, 0.1667, 0.0707], ["N", 0.5, 0.5, 0.0707], ["N", 0.6667, 0.8333, 0.0707], ["N", 0.5, 0.0, 0.0707], ["N", 0.6667, 0.3333, 0.0707], ["N", 0.8333, 0.6667, 0.0707], ["N", 0.8333, 0.1667, 0.0707], ["Ga", 0.0, 0.5, 0.1134], ["Ga", 0.1667, 0.8333, 0.1134], ["Ga", 0.0, 0.0, 0.1134], ["Ga", 0.1667, 0.3333, 0.1134], ["Ga", 0.3333, 0.6667, 0.1134], ["Ga", 0.3333, 0.1667, 0.1134], ["Ga", 0.5, 0.5, 0.1134], ["Ga", 0.6667, 0.8333, 0.1134], ["Ga", 0.5, 0.0, 0.1134], ["Ga", 0.6667, 0.3333, 0.1134], ["Ga", 0.8333, 0.6667, 0.1134], ["Ga", 0.8333, 0.1667, 0.1134], ["N", 0.1667, 0.6667, 0.1274], ["N", 0.3333, 1.0, 0.1274], ["N", 0.1667, 0.1667, 0.1274], ["N", 0.3333, 0.5, 0.1274], ["N", 0.5, 0.8333, 0.1274], ["N", 0.5, 0.3333, 0.1274], ["N", 0.6667, 0.6667, 0.1274], ["N", 0.8333, 1.0, 0.1274], ["N", 0.6667, 0.1667, 0.1274], ["N", 0.8333, 0.5, 0.1274], ["N", 0.0, 0.8333, 0.1274], ["N", 1.0, 0.3333, 0.1274], ["Ga", 0.1667, 0.6667, 0.1701], ["Ga", 0.3333, 1.0, 0.1701], ["Ga", 0.1667, 0.1667, 0.1701], ["Ga", 0.3333, 0.5, 0.1701], ["Ga", 0.5, 0.8333, 0.1701], ["Ga", 0.5, 0.3333, 0.1701], ["Ga", 0.6667, 0.6667, 0.1701], ["Ga", 0.8333, 1.0, 0.1701], ["Ga", 0.6667, 0.1667, 0.1701], ["Ga", 0.8333, 0.5, 0.1701], ["Ga", 0.0, 0.8333, 0.1701], ["Ga", 1.0, 0.3333, 0.1701], ["N", 0.0, 0.5, 0.184], ["N", 0.1667, 0.8333, 0.184], ["N", 0.0, 0.0, 0.184], ["N", 0.1667, 0.3333, 0.184], ["N", 0.3333, 0.6667, 0.184], ["N", 0.3333, 0.1667, 0.184], ["N", 0.5, 0.5, 0.184], ["N", 0.6667, 0.8333, 0.184], ["N", 0.5, 0.0, 0.184], ["N", 0.6667, 0.3333, 0.184], ["N", 0.8333, 0.6667, 0.184], ["N", 0.8333, 0.1667, 0.184], ["Ga", 0.0, 0.5, 0.2268], ["Ga", 0.1667, 0.8333, 0.2268], ["Ga", 0.0, 0.0, 0.2268], ["Ga", 0.1667, 0.3333, 0.2268], ["Ga", 0.3333, 0.6667, 0.2268], ["Ga", 0.3333, 0.1667, 0.2268], ["Ga", 0.5, 0.5, 0.2268], ["Ga", 0.6667, 0.8333, 0.2268], ["Ga", 0.5, 0.0, 0.2268], ["Ga", 0.6667, 0.3333, 0.2268], ["Ga", 0.8333, 0.6667, 0.2268], ["Ga", 0.8333, 0.1667, 0.2268], ["N", 0.1667, 0.6667, 0.2407], ["N", 0.3333, 1.0, 0.2407], ["N", 0.1667, 0.1667, 0.2407], ["N", 0.3333, 0.5, 0.2407], ["N", 0.5, 0.8333, 0.2407], ["N", 0.5, 0.3333, 0.2407], ["N", 0.6667, 0.6667, 0.2407], ["N", 0.8333, 1.0, 0.2407], ["N", 0.6667, 0.1667, 0.2407], ["N", 0.8333, 0.5, 0.2407], ["N", 0.0, 0.8333, 0.2407], ["N", 1.0, 0.3333, 0.2407], ["H", 0.3333, 1.0, 0.263], ["H", 0.1667, 0.1667, 0.263], ["H", 0.3333, 0.5, 0.263], ["H", 0.5, 0.8333, 0.263], ["H", 0.6667, 0.6667, 0.263], ["H", 0.6667, 0.1667, 0.263], ["H", 0.8333, 0.5, 0.263], ["H", 0.0, 0.8333, 0.263], ["H", 1.0, 0.3333, 0.263], ["Er", 0.0332, 0.787, 0.7034], ["O", 0.3865, 0.5436, 0.8316], ["Si", 0.4299, 0.3818, 0.9094], ["Si", 0.3367, 0.4546, 0.74], ["O", 0.4173, 0.5572, 0.7674], ["O", 0.0088, 0.3777, 0.7181], ["Er", 0.6692, 0.0624, 0.6881], ["Er", 0.6502, 0.7185, 0.7812], ["Er", 0.6178, 0.4365, 0.7024], ["O", 0.6863, 0.3145, 0.807], ["O", 0.9157, 0.4407, 0.8774], ["O", 0.3361, 0.7431, 0.8295], ["O", 0.9823, 0.7763, 0.7516], ["O", 0.8808, 0.8565, 0.7951], ["O", 0.8817, 0.6708, 0.6487], ["O", 0.8648, 0.0142, 0.9107], ["Si", 0.609, 0.1694, 0.8278], ["O", 0.9186, 0.0837, 0.8381], ["O", 0.0368, 0.0469, 0.7548], ["O", 0.5174, 0.5031, 0.9631], ["O", 0.4672, 0.097, 0.7533], ["O", 0.6972, 0.3968, 0.6528], ["O", 0.3868, 0.6788, 0.6526], ["O", 0.008, 0.3158, 0.9143], ["O", 0.2775, 0.5424, 0.7212], ["O", 0.7106, 0.55, 0.7888], ["Si", 0.4604, 0.7113, 0.8399], ["O", 0.1947, 0.3108, 0.7496], ["Er", 0.9812, 0.816, 0.93], ["O", 0.8125, 0.1797, 0.652], ["O", 0.7161, 0.8658, 0.7444], ["Si", 0.7053, 0.7703, 0.7175], ["O", 0.0808, 0.3379, 0.86], ["Si", 0.6185, 0.3828, 0.7848], ["O", 0.11, 0.0336, 0.6996], ["Si", 0.9852, 0.3229, 0.9493], ["Er", 0.091, 0.6797, 0.8599], ["O", 0.664, 0.834, 0.6484], ["Er", 0.0121, 0.3183, 0.6731], ["O", 0.369, 0.9065, 0.9086], ["Si", 0.043, 0.4166, 0.8851], ["O", 0.7412, 0.1586, 0.7425], ["O", 0.5019, 0.0334, 0.9599], ["Er", 0.2543, 0.1456, 0.7366], ["O", 0.016, 0.0017, 0.9582], ["Er", 0.4101, 0.3566, 0.8339], ["O", 0.1729, 0.5735, 0.8901], ["O", 0.1178, 0.799, 0.9581], ["O", 0.8414, 0.1632, 0.9568], ["Er", 0.0251, 0.9472, 0.8377], ["O", 0.1155, 0.3085, 0.9617], ["O", 0.1459, 0.9482, 0.7927], ["Er", 0.3734, 0.6825, 0.9141], ["Er", 0.3398, 0.9342, 0.8104], ["Er", 0.2233, 0.5514, 0.7974], ["O", 0.6025, 0.796, 0.8209], ["Er", 0.3298, 0.0682, 0.8847], ["O", 0.1381, 0.6578, 0.7059], ["Si", 0.7637, 0.0061, 0.9368], ["O", 0.2052, 0.9056, 0.8502], ["O", 0.4336, 0.3083, 0.8783], ["O", 0.977, 0.0252, 0.6518], ["O", 0.3761, 0.4895, 0.9061], ["O", 0.6064, 0.2207, 0.7044], ["Er", 0.7241, 0.9635, 0.8641], ["Si", 0.0082, 0.9085, 0.7723], ["Si", 0.126, 0.5362, 0.7273], ["O", 0.6793, 0.6222, 0.7286], ["O", 0.4584, 0.1563, 0.8384], ["Si", 0.0553, 0.2354, 0.8321], ["O", 0.6613, 0.3575, 0.7514], ["Si", 0.3785, 0.9297, 0.7411], ["O", 0.536, 0.5488, 0.6544], ["O", 0.9263, 0.7029, 0.8344], ["O", 0.5013, 0.9872, 0.6548], ["Si", 0.8547, 0.5238, 0.6621], ["O", 0.6344, 0.9932, 0.9166], ["O", 0.4096, 0.3779, 0.7215], ["O", 0.3292, 0.2416, 0.9279], ["O", 0.9694, 0.4482, 0.9611], ["O", 0.7957, 0.6437, 0.9579], ["O", 0.3308, 0.8271, 0.7684], ["O", 0.1114, 0.995, 0.8974], ["O", 0.2535, 0.9353, 0.7228], ["Si", 0.6498, 0.4958, 0.9507], ["O", 0.0706, 0.5883, 0.8176], ["Si", 0.8106, 0.6715, 0.8609], ["O", 0.6059, 0.4629, 0.9162], ["Er", 0.3267, 0.811, 0.6796], ["O", 0.8086, 0.8178, 0.8615], ["O", 0.9032, 0.6746, 0.8896], ["Si", 0.625, 0.2022, 0.7392], ["O", 0.6737, 0.5204, 0.8555], ["O", 0.3499, 0.6782, 0.9588], ["O", 0.4549, 0.3187, 0.7889], ["O", 0.9115, 0.1108, 0.7007], ["O", 0.0854, 0.5489, 0.7608], ["Er", 0.1055, 0.1552, 0.9236], ["Er", 0.9403, 0.6182, 0.7887], ["O", 0.8504, 0.8458, 0.6968], ["Si", 0.9644, 0.0099, 0.6864], ["O", 0.5662, 0.0307, 0.81], ["Er", 0.6902, 0.3575, 0.8831], ["O", 0.7002, 0.1829, 0.8564], ["O", 0.7009, 0.8804, 0.9596], ["O", 0.9743, 0.4867, 0.6512], ["O", 0.5108, 0.7703, 0.8728], ["O", 0.1869, 0.3487, 0.6512], ["O", 0.5683, 0.7359, 0.6968], ["O", 0.5438, 0.1694, 0.9085], ["O", 0.1737, 0.838, 0.6567], ["O", 0.8514, 0.5469, 0.6967], ["Er", 0.9608, 0.2024, 0.7517], ["O", 0.0561, 0.3092, 0.8013], ["Si", 0.5384, 0.6936, 0.6627], ["Si", 0.5074, 0.0265, 0.9253], ["O", 0.1826, 0.1978, 0.8338], ["O", 0.4759, 0.918, 0.7159], ["O", 0.666, 0.3664, 0.9617]]}, "structure_after_r2scan": {"lattice_angstrom": [[9.567, 5.524, 0.0], [-9.567, 5.524, 0.0], [0.0, 0.0, 45.813]], "sites_fractional": [["Ga", 0.9986, 0.4986, 0.6111], ["Ga", 0.1603, 0.8321, 0.6172], ["Ga", 0.9945, 0.0006, 0.6134], ["Ga", 0.1672, 0.3357, 0.614], ["Ga", 0.3381, 0.6669, 0.6125], ["Ga", 0.331, 0.1658, 0.6061], ["Ga", 0.5034, 0.5059, 0.6131], ["Ga", 0.6692, 0.8393, 0.6107], ["Ga", 0.4992, 0.9989, 0.6147], ["Ga", 0.6684, 0.337, 0.6139], ["Ga", 0.8364, 0.6711, 0.6107], ["Ga", 0.8286, 0.1678, 0.6125], ["N", 0.1689, 0.6686, 0.6006], ["N", 0.3301, 0.9972, 0.6], ["N", 0.1643, 0.1667, 0.599], ["N", 0.3349, 0.5002, 0.5986], ["N", 0.4989, 0.8352, 0.5978], ["N", 0.4999, 0.3359, 0.6], ["N", 0.6694, 0.6704, 0.5978], ["N", 0.833, 0.0048, 0.5976], ["N", 0.6605, 0.1683, 0.5991], ["N", 0.8324, 0.5001, 0.5972], ["N", 0.0037, 0.8394, 0.5988], ["N", 0.999, 0.3328, 0.5982], ["Ga", 0.1673, 0.6674, 0.5569], ["Ga", 0.3329, 0.9971, 0.5562], ["Ga", 0.1643, 0.1667, 0.5557], ["Ga", 0.3333, 0.5001, 0.5561], ["Ga", 0.4997, 0.8337, 0.5558], ["Ga", 0.5021, 0.3356, 0.5557], ["Ga", 0.6674, 0.6675, 0.5556], ["Ga", 0.8333, 0.0009, 0.5556], ["Ga", 0.6656, 0.1667, 0.5565], ["Ga", 0.8332, 0.4997, 0.5554], ["Ga", 0.0014, 0.8347, 0.5563], ["Ga", 0.9996, 0.333, 0.556], ["N", 0.0, 0.5, 0.5418], ["N", 0.1667, 0.8333, 0.5418], ["N", 0.0, 0.0, 0.5418], ["N", 0.1667, 0.3333, 0.5418], ["N", 0.3333, 0.6667, 0.5418], ["N", 0.3333, 0.1667, 0.5418], ["N", 0.5, 0.5, 0.5418], ["N", 0.6667, 0.8333, 0.5418], ["N", 0.5, 0.0, 0.5418], ["N", 0.6667, 0.3333, 0.5418], ["N", 0.8333, 0.6667, 0.5418], ["N", 0.8333, 0.1667, 0.5418], ["Ga", 0.0, 0.5, 0.4991], ["Ga", 0.1667, 0.8333, 0.4991], ["Ga", 0.0, 0.0, 0.4991], ["Ga", 0.1667, 0.3333, 0.4991], ["Ga", 0.3333, 0.6667, 0.4991], ["Ga", 0.3333, 0.1667, 0.4991], ["Ga", 0.5, 0.5, 0.4991], ["Ga", 0.6667, 0.8333, 0.4991], ["Ga", 0.5, 0.0, 0.4991], ["Ga", 0.6667, 0.3333, 0.4991], ["Ga", 0.8333, 0.6667, 0.4991], ["Ga", 0.8333, 0.1667, 0.4991], ["N", 0.1667, 0.6667, 0.4851], ["N", 0.3333, 1.0, 0.4851], ["N", 0.1667, 0.1667, 0.4851], ["N", 0.3333, 0.5, 0.4851], ["N", 0.5, 0.8333, 0.4851], ["N", 0.5, 0.3333, 0.4851], ["N", 0.6667, 0.6667, 0.4851], ["N", 0.8333, 1.0, 0.4851], ["N", 0.6667, 0.1667, 0.4851], ["N", 0.8333, 0.5, 0.4851], ["N", 0.0, 0.8333, 0.4851], ["N", 1.0, 0.3333, 0.4851], ["Ga", 0.1667, 0.6667, 0.4424], ["Ga", 0.3333, 1.0, 0.4424], ["Ga", 0.1667, 0.1667, 0.4424], ["Ga", 0.3333, 0.5, 0.4424], ["Ga", 0.5, 0.8333, 0.4424], ["Ga", 0.5, 0.3333, 0.4424], ["Ga", 0.6667, 0.6667, 0.4424], ["Ga", 0.8333, 1.0, 0.4424], ["Ga", 0.6667, 0.1667, 0.4424], ["Ga", 0.8333, 0.5, 0.4424], ["Ga", 0.0, 0.8333, 0.4424], ["Ga", 1.0, 0.3333, 0.4424], ["N", 0.0, 0.5, 0.4284], ["N", 0.1667, 0.8333, 0.4284], ["N", 0.0, 0.0, 0.4284], ["N", 0.1667, 0.3333, 0.4284], ["N", 0.3333, 0.6667, 0.4284], ["N", 0.3333, 0.1667, 0.4284], ["N", 0.5, 0.5, 0.4284], ["N", 0.6667, 0.8333, 0.4284], ["N", 0.5, 0.0, 0.4284], ["N", 0.6667, 0.3333, 0.4284], ["N", 0.8333, 0.6667, 0.4284], ["N", 0.8333, 0.1667, 0.4284], ["Ga", 0.0, 0.5, 0.3857], ["Ga", 0.1667, 0.8333, 0.3857], ["Ga", 0.0, 0.0, 0.3857], ["Ga", 0.1667, 0.3333, 0.3857], ["Ga", 0.3333, 0.6667, 0.3857], ["Ga", 0.3333, 0.1667, 0.3857], ["Ga", 0.5, 0.5, 0.3857], ["Ga", 0.6667, 0.8333, 0.3857], ["Ga", 0.5, 0.0, 0.3857], ["Ga", 0.6667, 0.3333, 0.3857], ["Ga", 0.8333, 0.6667, 0.3857], ["Ga", 0.8333, 0.1667, 0.3857], ["N", 0.1667, 0.6667, 0.3717], ["N", 0.3333, 1.0, 0.3717], ["N", 0.1667, 0.1667, 0.3717], ["N", 0.3333, 0.5, 0.3717], ["N", 0.5, 0.8333, 0.3717], ["N", 0.5, 0.3333, 0.3717], ["N", 0.6667, 0.6667, 0.3717], ["N", 0.8333, 1.0, 0.3717], ["N", 0.6667, 0.1667, 0.3717], ["N", 0.8333, 0.5, 0.3717], ["N", 0.0, 0.8333, 0.3717], ["N", 1.0, 0.3333, 0.3717], ["H", 0.3333, 1.0, 0.3494], ["H", 0.1667, 0.1667, 0.3494], ["H", 0.3333, 0.5, 0.3494], ["H", 0.5, 0.8333, 0.3494], ["H", 0.6667, 0.6667, 0.3494], ["H", 0.6667, 0.1667, 0.3494], ["H", 0.8333, 0.5, 0.3494], ["H", 0.0, 0.8333, 0.3494], ["H", 1.0, 0.3333, 0.3494], ["Ga", 0.999, 0.4976, 0.9993], ["Ga", 0.1605, 0.825, 0.9962], ["Ga", 0.0022, 0.9967, 0.9986], ["Ga", 0.1651, 0.3315, 0.0011], ["Ga", 0.3346, 0.6664, 0.9964], ["Ga", 0.3351, 0.1687, 0.0016], ["Ga", 0.4988, 0.5006, 0.0014], ["Ga", 0.6686, 0.8344, 0.9993], ["Ga", 0.498, 0.9962, 0.999], ["Ga", 0.6688, 0.3319, 0.0014], ["Ga", 0.8316, 0.664, 0.9996], ["Ga", 0.8313, 0.1613, 0.0023], ["N", 0.1669, 0.6633, 0.0127], ["N", 0.3294, 0.9973, 0.0118], ["N", 0.1681, 0.1653, 0.0135], ["N", 0.3311, 0.4979, 0.0135], ["N", 0.5012, 0.8327, 0.0133], ["N", 0.4994, 0.331, 0.0147], ["N", 0.6678, 0.6688, 0.0142], ["N", 0.8375, 0.9995, 0.0142], ["N", 0.6657, 0.1635, 0.0138], ["N", 0.8358, 0.5008, 0.0144], ["N", 0.9974, 0.8297, 0.0134], ["N", 0.9971, 0.3297, 0.0148], ["Ga", 0.1671, 0.6664, 0.0553], ["Ga", 0.3321, 0.9985, 0.0557], ["Ga", 0.1664, 0.1662, 0.0566], ["Ga", 0.333, 0.5008, 0.0562], ["Ga", 0.4999, 0.8326, 0.0558], ["Ga", 0.4998, 0.3331, 0.0572], ["Ga", 0.6678, 0.6679, 0.0565], ["Ga", 0.834, 0.9993, 0.0566], ["Ga", 0.6662, 0.166, 0.0567], ["Ga", 0.8348, 0.5012, 0.0566], ["Ga", 0.9997, 0.8325, 0.0558], ["Ga", 0.9996, 0.3336, 0.057], ["N", 0.0, 0.5, 0.0707], ["N", 0.1667, 0.8333, 0.0707], ["N", 0.0, 0.0, 0.0707], ["N", 0.1667, 0.3333, 0.0707], ["N", 0.3333, 0.6667, 0.0707], ["N", 0.3333, 0.1667, 0.0707], ["N", 0.5, 0.5, 0.0707], ["N", 0.6667, 0.8333, 0.0707], ["N", 0.5, 0.0, 0.0707], ["N", 0.6667, 0.3333, 0.0707], ["N", 0.8333, 0.6667, 0.0707], ["N", 0.8333, 0.1667, 0.0707], ["Ga", 0.0, 0.5, 0.1134], ["Ga", 0.1667, 0.8333, 0.1134], ["Ga", 0.0, 0.0, 0.1134], ["Ga", 0.1667, 0.3333, 0.1134], ["Ga", 0.3333, 0.6667, 0.1134], ["Ga", 0.3333, 0.1667, 0.1134], ["Ga", 0.5, 0.5, 0.1134], ["Ga", 0.6667, 0.8333, 0.1134], ["Ga", 0.5, 0.0, 0.1134], ["Ga", 0.6667, 0.3333, 0.1134], ["Ga", 0.8333, 0.6667, 0.1134], ["Ga", 0.8333, 0.1667, 0.1134], ["N", 0.1667, 0.6667, 0.1274], ["N", 0.3333, 1.0, 0.1274], ["N", 0.1667, 0.1667, 0.1274], ["N", 0.3333, 0.5, 0.1274], ["N", 0.5, 0.8333, 0.1274], ["N", 0.5, 0.3333, 0.1274], ["N", 0.6667, 0.6667, 0.1274], ["N", 0.8333, 1.0, 0.1274], ["N", 0.6667, 0.1667, 0.1274], ["N", 0.8333, 0.5, 0.1274], ["N", 0.0, 0.8333, 0.1274], ["N", 1.0, 0.3333, 0.1274], ["Ga", 0.1667, 0.6667, 0.1701], ["Ga", 0.3333, 1.0, 0.1701], ["Ga", 0.1667, 0.1667, 0.1701], ["Ga", 0.3333, 0.5, 0.1701], ["Ga", 0.5, 0.8333, 0.1701], ["Ga", 0.5, 0.3333, 0.1701], ["Ga", 0.6667, 0.6667, 0.1701], ["Ga", 0.8333, 1.0, 0.1701], ["Ga", 0.6667, 0.1667, 0.1701], ["Ga", 0.8333, 0.5, 0.1701], ["Ga", 0.0, 0.8333, 0.1701], ["Ga", 1.0, 0.3333, 0.1701], ["N", 0.0, 0.5, 0.184], ["N", 0.1667, 0.8333, 0.184], ["N", 0.0, 0.0, 0.184], ["N", 0.1667, 0.3333, 0.184], ["N", 0.3333, 0.6667, 0.184], ["N", 0.3333, 0.1667, 0.184], ["N", 0.5, 0.5, 0.184], ["N", 0.6667, 0.8333, 0.184], ["N", 0.5, 0.0, 0.184], ["N", 0.6667, 0.3333, 0.184], ["N", 0.8333, 0.6667, 0.184], ["N", 0.8333, 0.1667, 0.184], ["Ga", 0.0, 0.5, 0.2268], ["Ga", 0.1667, 0.8333, 0.2268], ["Ga", 0.0, 0.0, 0.2268], ["Ga", 0.1667, 0.3333, 0.2268], ["Ga", 0.3333, 0.6667, 0.2268], ["Ga", 0.3333, 0.1667, 0.2268], ["Ga", 0.5, 0.5, 0.2268], ["Ga", 0.6667, 0.8333, 0.2268], ["Ga", 0.5, 0.0, 0.2268], ["Ga", 0.6667, 0.3333, 0.2268], ["Ga", 0.8333, 0.6667, 0.2268], ["Ga", 0.8333, 0.1667, 0.2268], ["N", 0.1667, 0.6667, 0.2407], ["N", 0.3333, 1.0, 0.2407], ["N", 0.1667, 0.1667, 0.2407], ["N", 0.3333, 0.5, 0.2407], ["N", 0.5, 0.8333, 0.2407], ["N", 0.5, 0.3333, 0.2407], ["N", 0.6667, 0.6667, 0.2407], ["N", 0.8333, 1.0, 0.2407], ["N", 0.6667, 0.1667, 0.2407], ["N", 0.8333, 0.5, 0.2407], ["N", 0.0, 0.8333, 0.2407], ["N", 1.0, 0.3333, 0.2407], ["H", 0.3333, 1.0, 0.263], ["H", 0.1667, 0.1667, 0.263], ["H", 0.3333, 0.5, 0.263], ["H", 0.5, 0.8333, 0.263], ["H", 0.6667, 0.6667, 0.263], ["H", 0.6667, 0.1667, 0.263], ["H", 0.8333, 0.5, 0.263], ["H", 0.0, 0.8333, 0.263], ["H", 1.0, 0.3333, 0.263], ["Er", 0.0292, 0.7743, 0.7032], ["O", 0.3941, 0.517, 0.8349], ["Si", 0.4195, 0.358, 0.9171], ["Si", 0.3397, 0.4395, 0.7409], ["O", 0.4141, 0.5349, 0.7696], ["O", 0.0109, 0.3653, 0.7219], ["Er", 0.6605, 0.0373, 0.6845], ["Er", 0.6534, 0.6897, 0.7822], ["Er", 0.631, 0.4136, 0.7106], ["O", 0.703, 0.2959, 0.8107], ["O", 0.9074, 0.4123, 0.8759], ["O", 0.3583, 0.7172, 0.827], ["O", 0.9754, 0.7607, 0.7494], ["O", 0.8767, 0.8401, 0.7951], ["O", 0.8693, 0.6624, 0.6493], ["O", 0.8753, 0.0032, 0.9119], ["Si", 0.6081, 0.15, 0.8304], ["O", 0.9222, 0.0583, 0.8403], ["O", 0.0533, 0.0365, 0.7583], ["O", 0.5316, 0.5048, 0.9629], ["O", 0.4722, 0.0889, 0.7501], ["O", 0.6881, 0.3853, 0.654], ["O", 0.3779, 0.6735, 0.6539], ["O", 0.0067, 0.2988, 0.9139], ["O", 0.282, 0.5292, 0.7224], ["O", 0.7384, 0.5395, 0.7904], ["Si", 0.4761, 0.6868, 0.8409], ["O", 0.1971, 0.2936, 0.7491], ["Er", 0.9828, 0.8097, 0.931], ["O", 0.8065, 0.1723, 0.6517], ["O", 0.7071, 0.8401, 0.7469], ["Si", 0.6981, 0.7496, 0.7192], ["O", 0.0857, 0.3192, 0.8598], ["Si", 0.6384, 0.3718, 0.7899], ["O", 0.0978, 0.0214, 0.6995], ["Si", 0.9867, 0.3128, 0.9488], ["Er", 0.0792, 0.6606, 0.8633], ["O", 0.6507, 0.8349, 0.6506], ["Er", 0.9912, 0.3113, 0.6762], ["O", 0.3754, 0.8841, 0.9086], ["Si", 0.0385, 0.3941, 0.8841], ["O", 0.7537, 0.1476, 0.7554], ["O", 0.5087, 0.0126, 0.9601], ["Er", 0.248, 0.1319, 0.7328], ["O", 0.0191, 0.9951, 0.959], ["Er", 0.4116, 0.3335, 0.8407], ["O", 0.1666, 0.5528, 0.8896], ["O", 0.119, 0.793, 0.9583], ["O", 0.8437, 0.1538, 0.9571], ["Er", 0.0163, 0.9176, 0.837], ["O", 0.1161, 0.2999, 0.9617], ["O", 0.1174, 0.8797, 0.7948], ["Er", 0.3666, 0.6591, 0.9136], ["Er", 0.3104, 0.8673, 0.8097], ["Er", 0.2268, 0.5198, 0.801], ["O", 0.6183, 0.7691, 0.8223], ["Er", 0.3291, 0.0384, 0.8851], ["O", 0.1375, 0.6448, 0.708], ["Si", 0.7725, 0.997, 0.9374], ["O", 0.2034, 0.8836, 0.8515], ["O", 0.3796, 0.2637, 0.8869], ["O", 0.9596, 0.9977, 0.6518], ["O", 0.366, 0.4661, 0.912], ["O", 0.6548, 0.2123, 0.708], ["Er", 0.7316, 0.9458, 0.868], ["Si", 0.0026, 0.8853, 0.7722], ["Si", 0.1331, 0.5259, 0.7298], ["O", 0.6753, 0.6028, 0.731], ["O", 0.5035, 0.1885, 0.8498], ["Si", 0.0586, 0.2081, 0.8332], ["O", 0.6643, 0.3386, 0.755], ["Si", 0.3804, 0.9237, 0.739], ["O", 0.5282, 0.5465, 0.6525], ["O", 0.9194, 0.6765, 0.8368], ["O", 0.4886, 0.98, 0.6544], ["Si", 0.8436, 0.5159, 0.6625], ["O", 0.6452, 0.9836, 0.9164], ["O", 0.4148, 0.3625, 0.7226], ["O", 0.3337, 0.2393, 0.9422], ["O", 0.972, 0.4394, 0.9602], ["O", 0.8032, 0.6351, 0.9577], ["O", 0.3257, 0.8171, 0.7652], ["O", 0.1276, 0.9832, 0.9023], ["O", 0.2547, 0.9281, 0.72], ["Si", 0.6579, 0.4865, 0.9506], ["O", 0.1013, 0.6035, 0.8195], ["Si", 0.8074, 0.649, 0.8639], ["O", 0.5989, 0.4353, 0.9171], ["Er", 0.3166, 0.8028, 0.6798], ["O", 0.8148, 0.7995, 0.8646], ["O", 0.9063, 0.6567, 0.892], ["Si", 0.6431, 0.1857, 0.7434], ["O", 0.6667, 0.4984, 0.8599], ["O", 0.3502, 0.6679, 0.9581], ["O", 0.48, 0.3212, 0.7971], ["O", 0.8952, 0.0939, 0.7003], ["O", 0.1013, 0.5387, 0.7641], ["Er", 0.1203, 0.147, 0.9255], ["Er", 0.9668, 0.6243, 0.79], ["O", 0.8424, 0.8292, 0.6984], ["Si", 0.9496, 0.9931, 0.6866], ["O", 0.5188, 0.0192, 0.8104], ["Er", 0.6782, 0.3241, 0.8828], ["O", 0.6989, 0.1307, 0.8559], ["O", 0.7092, 0.8712, 0.9601], ["O", 0.9649, 0.4796, 0.6518], ["O", 0.5166, 0.7477, 0.8742], ["O", 0.158, 0.3354, 0.6527], ["O", 0.5625, 0.7145, 0.6982], ["O", 0.539, 0.1483, 0.9099], ["O", 0.1635, 0.8264, 0.6571], ["O", 0.8503, 0.5407, 0.6972], ["Er", 0.9682, 0.192, 0.7554], ["O", 0.0578, 0.2836, 0.8025], ["Si", 0.5294, 0.685, 0.6638], ["Si", 0.5114, 0.0057, 0.9256], ["O", 0.1847, 0.1697, 0.8342], ["O", 0.4754, 0.9067, 0.7137], ["O", 0.672, 0.3576, 0.9625]]}, "definitions": "The barrier for holes is the channel's valence edge less the insulator's, and that for electrons is the insulator's conduction edge less the channel's. By our own rule, the glass's valence edge passes over one filled level for every 20 anions, which in oxides usually puts it 0.2 to 0.7 eV under the highest, and with nitrogen can put it further. Its conduction edge passes over up to as many empty levels that are spread over fewer than ten atoms.", "run_times": ["r²SCAN and HSE06 on the channel's crystal in our DFT code (4 atoms): 11 s on 16 vCPUs (Intel Xeon).", "melt, quench and vibrations of the glass with PET-MAD, 6 runs (110 atoms): 1,765 to 1,879 s each on 4 vCPUs (AMD EPYC).", "r²SCAN relaxation of the glass in our DFT code, 6 runs (110 atoms): 159 to 420 s each on 16 vCPUs (AMD EPYC, Intel Xeon).", "levels of the glass in our DFT code, once with HSE06 and twice with dielectric-dependent PBE0, 6 runs (110 atoms): 327 to 532 s each on 16 vCPUs (AMD EPYC, Intel Xeon).", "melt and quench of the insulator on the channel with PET-MAD, 10 runs (287 atoms): 1,208 to 2,146 s each on 16 vCPUs (AMD EPYC, Intel Xeon).", "r²SCAN relaxation of the stack in our DFT code, 10 runs (377 atoms): 475 to 1,125 s each on 16 vCPUs (AMD EPYC, Intel Xeon)."]}